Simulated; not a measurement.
{"formula": "Ta2PdS6", "space_group": "C2/m", "property": "surface energy and work function", "of": {"face": "(2 0 -1)", "termination": "S, with 2 S at 0.52 Å beneath it as cut"}, "method": {"name": "r²SCAN+rVV10 on a slab", "program": "dft", "known_error": "In our r²SCAN tests, work functions were 0.2 eV too low on average and up to 0.7 (37 faces of 16 crystals), and five elements' mean surface energies within 21% of measurement; compounds' are untested."}, "notes": ["The surface stress is rough: in our test on one face of a metal, it went from 0.8 to 1.9 N/m with the mesh and the thickness.", "Layers, chains or molecules can stay where the learned potential left them, with forces under the limit, so the outer atoms' moves are unsure.", "The cut breaks no bond between nearest neighbours.", "The slab is bare and stoichiometric. A learned potential (PET-OMat) chose its cut and starting positions, from which r²SCAN+rVV10 relaxed it. A reconstruction may have been missed, and no other thickness was tried.", "The values leave out spin–orbit coupling."], "caution": "The crystal's structure or ground state is in some doubt; see the notes after the results.", "values": {"surface_energy_J_per_m2": 0.19, "cleavage_energy_meV_per_A2": 24.1, "work_function_eV": 5.71, "tensile_surface_stress_averaged_over_directions_N_per_m": 0.2, "outer_atoms_move_out_from_slab_middle_A": {"S": 0.02}}, "structure": {"cell": {"a": 11.893, "b": 3.278, "c": 9.992, "beta": 115.71}, "sites": [["Pd", "2a", 0, 0, 0], ["Ta", "4i", 0.3151, 0, 0.7059], ["S", "4i", 0.0128, 0, 0.241], ["S", "4i", 0.2172, 0, 0.1277], ["S", "4i", 0.3397, 0, 0.4592]], "relaxed_in": "r²SCAN+rVV10", "starting_structure": "a measured one from the Crystallography Open Database", "slab": {"atoms": 27, "thickness_A": 17.6, "surface_cell": {"a": 3.28, "b": 9.29, "gamma": 79.8}}}, "ground_state": {"method": "r²SCAN+rVV10", "program": "dft", "energy_above_hull_meV_per_atom": 0, "magnetic_order": "none"}, "notes_on_the_results": {"notes": ["The remaining notes are on the crystal's structure and ground state.", "The ground state's bands, in r²SCAN+rVV10, touch or overlap only slightly, and that functional can close a real gap."]}, "run_times": {"this_property": ["The learned potential PET-OMat, first guess at the structure, which DFT may not use (9 atoms): 9 s on 4 vCPUs (AMD EPYC).", "The learned potential PET-OMat, screening and relaxations of candidate slabs, 2 runs (at most 112 atoms): 75 s (1 face) and 4.2 min (15 faces) on 16 vCPUs.", "r²SCAN+rVV10 relaxation in a fixed cell, 2 runs (cell with vacuum): 42 s (27 atoms, 44 k-points, 4 steps) and 1.7 min (36 atoms, 22 k-points, 6 steps) on 16 vCPUs (AMD EPYC).", "r²SCAN+rVV10 single point, 4 runs: from 24 s (9 atoms, 1,224 k-points) to 60 s (36 atoms, 51 k-points, cell with vacuum) on 16 vCPUs (AMD EPYC), summing to 2.6 min.", "Together these used 2.8 vCPU-hours.", "These runs were for 2 cuts of its faces together."]}}